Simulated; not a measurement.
{"series": "Responses to fields and strains: HfO2 with n Si on cation sites, in a cell of 32 formula units, with the dopants filling adjacent cation planes in turn, normal to the polar phase's b axis, stress-free", "what_changes": "the number n", "about": "These values are gathered from the members' own records, and the series may have further members that aren't given here. A pair of members is compared in the methods that have both. The methods disagree on it if two put it in opposite orders, each by more than any stated margin, and it's otherwise too close to tell if one is within that margin. Signs are counted likewise. A percentage is null where the mean size is within the margin. Agreement between methods doesn't show that they're right.", "quantities": [{"quantity": "the polar phase's mean static permittivity", "methods_and_checks": ["DFT, for one domain at 0 K, from structures that the learned potential PET-MAD proposed. Each functional has its own relaxations. Against measurements, the static permittivity of stress-free cells in r²SCAN+rVV10 had errors of −31 to +145% (8 values) in HfO2 and its alloys and −11 to +27% (6 values) in ZrO2 and its alloys."], "members": [{"member": "n = 0 (Hf32O64)", "r²SCAN+rVV10": 20.9, "r²SCAN": 21.6, "PBEsol": 22.3, "LDA": 21.1, "HSE06": 20.8}, {"member": "n = 2 (Hf30Si2O64)", "note": "In r²SCAN and HSE06 the polar cell lies 41 to 42% of the way from the pure phase to the tetragonal phase, so its piezoelectric constants can be far from an undistorted one's. The polar phase's ions don't respond linearly to fields of ±1 MV/cm in r²SCAN+rVV10, so its linear values may hold only for much smaller ones. The polar phase's ions don't respond linearly to strains of ±0.5% in r²SCAN+rVV10, so its linear values may hold only for much smaller ones.", "r²SCAN+rVV10": 24.4, "r²SCAN": 26.5, "PBEsol": 23.8, "LDA": 22.5, "HSE06": 25.7}, {"member": "n = 4 (Hf28Si4O64)", "note": "No value in r²SCAN+rVV10. It relaxed to a structure nearer to the tetragonal phase."}], "agreement": {"margin": 0.2, "all methods": {"on_each_member's_sign": {"agree": 2, "disagree": 0}, "on_each_pair's_order": {"agree": 1, "disagree": 0}}, "r²SCAN against r²SCAN+rVV10": {"on_each_member's_sign": {"agree": 2, "disagree": 0}, "on_each_pair's_order": {"agree": 1, "disagree": 0}, "mean_difference": 1.4, "mean_absolute_difference_as_percent_of_the_mean_size": 6.2, "mean_absolute_difference_in_changes_between_members_as_percent_of_their_mean_size": 40.0}, "PBEsol against r²SCAN+rVV10": {"on_each_member's_sign": {"agree": 2, "disagree": 0}, "on_each_pair's_order": {"agree": 1, "disagree": 0}, "mean_difference": 0.4, "mean_absolute_difference_as_percent_of_the_mean_size": 4.4, "mean_absolute_difference_in_changes_between_members_as_percent_of_their_mean_size": 57.1}, "LDA against r²SCAN+rVV10": {"on_each_member's_sign": {"agree": 2, "disagree": 0}, "on_each_pair's_order": {"agree": 1, "disagree": 0}, "mean_difference": -0.85, "mean_absolute_difference_as_percent_of_the_mean_size": 4.6, "mean_absolute_difference_in_changes_between_members_as_percent_of_their_mean_size": 60.0}, "HSE06 against r²SCAN+rVV10": {"on_each_member's_sign": {"agree": 2, "disagree": 0}, "on_each_pair's_order": {"agree": 1, "disagree": 0}, "mean_difference": 0.6, "mean_absolute_difference_as_percent_of_the_mean_size": 3.1, "mean_absolute_difference_in_changes_between_members_as_percent_of_their_mean_size": 40.0}}}, {"quantity": "the polar phase's e33, in C/m²", "methods_and_checks": ["DFT, for one domain at 0 K, from structures that the learned potential PET-MAD proposed. Each functional has its own relaxations. Signs are for an axis along the polarisation, as counted from the fluorite structure. This quantity wasn't checked against measurements in HfO2 or ZrO2."], "members": [{"member": "n = 0 (Hf32O64)", "r²SCAN+rVV10": -1.4, "r²SCAN": -1.27, "PBEsol": -1.34, "LDA": -1.47, "HSE06": -1.3}, {"member": "n = 2 (Hf30Si2O64)", "note": "In r²SCAN and HSE06 the polar cell lies 41 to 42% of the way from the pure phase to the tetragonal phase, so its piezoelectric constants can be far from an undistorted one's. The polar phase's ions don't respond linearly to fields of ±1 MV/cm in r²SCAN+rVV10, so its linear values may hold only for much smaller ones. The polar phase's ions don't respond linearly to strains of ±0.5% in r²SCAN+rVV10, so its linear values may hold only for much smaller ones.", "r²SCAN+rVV10": -1.98, "r²SCAN": -1.26, "PBEsol": -1.73, "LDA": -1.84, "HSE06": -1.28}, {"member": "n = 4 (Hf28Si4O64)", "note": "No value in r²SCAN+rVV10. It relaxed to a structure nearer to the tetragonal phase."}], "agreement": {"margin": 0.015, "all methods": {"on_each_member's_sign": {"agree": 2, "disagree": 0}, "on_each_pair's_order": {"agree": 0, "disagree": 1}}, "r²SCAN against r²SCAN+rVV10": {"on_each_member's_sign": {"agree": 2, "disagree": 0}, "on_each_pair's_order": {"agree": 0, "disagree": 0, "too_close_to_tell": 1}, "mean_difference": 0.425, "mean_absolute_difference_as_percent_of_the_mean_size": 25.1, "mean_absolute_difference_in_changes_between_members_as_percent_of_their_mean_size": 101.7}, "PBEsol against r²SCAN+rVV10": {"on_each_member's_sign": {"agree": 2, "disagree": 0}, "on_each_pair's_order": {"agree": 1, "disagree": 0}, "mean_difference": 0.155, "mean_absolute_difference_as_percent_of_the_mean_size": 9.2, "mean_absolute_difference_in_changes_between_members_as_percent_of_their_mean_size": 32.8}, "LDA against r²SCAN+rVV10": {"on_each_member's_sign": {"agree": 2, "disagree": 0}, "on_each_pair's_order": {"agree": 1, "disagree": 0}, "mean_difference": 0.035, "mean_absolute_difference_as_percent_of_the_mean_size": 6.2, "mean_absolute_difference_in_changes_between_members_as_percent_of_their_mean_size": 36.2}, "HSE06 against r²SCAN+rVV10": {"on_each_member's_sign": {"agree": 2, "disagree": 0}, "on_each_pair's_order": {"agree": 0, "disagree": 1}, "mean_difference": 0.4, "mean_absolute_difference_as_percent_of_the_mean_size": 23.7, "mean_absolute_difference_in_changes_between_members_as_percent_of_their_mean_size": 103.4}}}, {"quantity": "the polar phase's d33 with its plane clamped, in pm/V", "methods_and_checks": ["DFT, for one domain at 0 K, from structures that the learned potential PET-MAD proposed. Each functional has its own relaxations. Signs are for an axis along the polarisation, as counted from the fluorite structure. This quantity wasn't checked against measurements in HfO2 or ZrO2."], "members": [{"member": "n = 0 (Hf32O64)", "r²SCAN+rVV10": -3.42, "r²SCAN": -3.1, "PBEsol": -3.42, "LDA": -3.64, "HSE06": -3.11}, {"member": "n = 2 (Hf30Si2O64)", "note": "In r²SCAN and HSE06 the polar cell lies 41 to 42% of the way from the pure phase to the tetragonal phase, so its piezoelectric constants can be far from an undistorted one's. The polar phase's softest strain has a modulus of 52 GPa in r²SCAN+rVV10, 23 GPa in r²SCAN, 58 GPa in PBEsol, 67 GPa in LDA and 16 GPa in HSE06, so the constants d that involve it are uncertain. The polar phase's ions don't respond linearly to fields of ±1 MV/cm in r²SCAN+rVV10, so its linear values may hold only for much smaller ones. The polar phase's ions don't respond linearly to strains of ±0.5% in r²SCAN+rVV10, so its linear values may hold only for much smaller ones.", "r²SCAN+rVV10": -5.61, "r²SCAN": -3.02, "PBEsol": -4.78, "LDA": -4.93, "HSE06": -3.19}, {"member": "n = 4 (Hf28Si4O64)", "note": "No value in r²SCAN+rVV10. It relaxed to a structure nearer to the tetragonal phase."}], "agreement": {"margin": 0.05, "all methods": {"on_each_member's_sign": {"agree": 2, "disagree": 0}, "on_each_pair's_order": {"agree": 0, "disagree": 1}}, "r²SCAN against r²SCAN+rVV10": {"on_each_member's_sign": {"agree": 2, "disagree": 0}, "on_each_pair's_order": {"agree": 0, "disagree": 1}, "mean_difference": 1.46, "mean_absolute_difference_as_percent_of_the_mean_size": 32.2, "mean_absolute_difference_in_changes_between_members_as_percent_of_their_mean_size": 103.7}, "PBEsol against r²SCAN+rVV10": {"on_each_member's_sign": {"agree": 2, "disagree": 0}, "on_each_pair's_order": {"agree": 1, "disagree": 0}, "mean_difference": 0.415, "mean_absolute_difference_as_percent_of_the_mean_size": 9.2, "mean_absolute_difference_in_changes_between_members_as_percent_of_their_mean_size": 37.9}, "LDA against r²SCAN+rVV10": {"on_each_member's_sign": {"agree": 2, "disagree": 0}, "on_each_pair's_order": {"agree": 1, "disagree": 0}, "mean_difference": 0.23, "mean_absolute_difference_as_percent_of_the_mean_size": 10.0, "mean_absolute_difference_in_changes_between_members_as_percent_of_their_mean_size": 41.1}, "HSE06 against r²SCAN+rVV10": {"on_each_member's_sign": {"agree": 2, "disagree": 0}, "on_each_pair's_order": {"agree": 1, "disagree": 0}, "mean_difference": 1.37, "mean_absolute_difference_as_percent_of_the_mean_size": 30.2, "mean_absolute_difference_in_changes_between_members_as_percent_of_their_mean_size": 96.3}}}, {"quantity": "the tetragonal phase's mean static permittivity", "methods_and_checks": ["DFT, for one domain at 0 K, from structures that the learned potential PET-MAD proposed. Each functional has its own relaxations. Against measurements, the static permittivity of stress-free cells in r²SCAN+rVV10 had errors of −31 to +145% (8 values) in HfO2 and its alloys and −11 to +27% (6 values) in ZrO2 and its alloys."], "members": [{"member": "n = 0 (Hf32O64)", "r²SCAN+rVV10": 79.6, "r²SCAN": 122.1, "PBEsol": 85.4, "LDA": 56.2, "HSE06": 81.3}, {"member": "n = 2 (Hf30Si2O64)", "note": "In r²SCAN and HSE06 the tetragonal cell has distorted with the cell's own period, and only 27 to 73% of the Hf and Zr that could have eight bonds keep them. That can halve its permittivity. The other methods are in a less distorted form. The tetragonal phase's atoms moved further after its cell was relaxed, which leaves a stress of 1.8 GPa in r²SCAN.", "r²SCAN+rVV10": 51.9, "r²SCAN": 38.4, "PBEsol": 50.9, "LDA": 35.4, "HSE06": 24.5}, {"member": "n = 4 (Hf28Si4O64)", "r²SCAN+rVV10": 30.1, "r²SCAN": 34.8, "PBEsol": 31.2, "LDA": 28.7, "HSE06": 29.9}], "agreement": {"margin": 0.6, "all methods": {"on_each_member's_sign": {"agree": 3, "disagree": 0}, "on_each_pair's_order": {"agree": 2, "disagree": 1}}, "r²SCAN against r²SCAN+rVV10": {"on_each_member's_sign": {"agree": 3, "disagree": 0}, "on_each_pair's_order": {"agree": 3, "disagree": 0}, "mean_difference": 11.2, "mean_absolute_difference_as_percent_of_the_mean_size": 37.6, "mean_absolute_difference_in_changes_between_members_as_percent_of_their_mean_size": 113.1}, "PBEsol against r²SCAN+rVV10": {"on_each_member's_sign": {"agree": 3, "disagree": 0}, "on_each_pair's_order": {"agree": 3, "disagree": 0}, "mean_difference": 1.97, "mean_absolute_difference_as_percent_of_the_mean_size": 4.9, "mean_absolute_difference_in_changes_between_members_as_percent_of_their_mean_size": 13.7}, "LDA against r²SCAN+rVV10": {"on_each_member's_sign": {"agree": 3, "disagree": 0}, "on_each_pair's_order": {"agree": 3, "disagree": 0}, "mean_difference": -13.8, "mean_absolute_difference_as_percent_of_the_mean_size": 25.6, "mean_absolute_difference_in_changes_between_members_as_percent_of_their_mean_size": 44.4}, "HSE06 against r²SCAN+rVV10": {"on_each_member's_sign": {"agree": 3, "disagree": 0}, "on_each_pair's_order": {"agree": 2, "disagree": 1}, "mean_difference": -8.63, "mean_absolute_difference_as_percent_of_the_mean_size": 18.1, "mean_absolute_difference_in_changes_between_members_as_percent_of_their_mean_size": 58.8}}}, {"quantity": "the monoclinic phase's mean static permittivity", "methods_and_checks": ["DFT, for one domain at 0 K, from structures that the learned potential PET-MAD proposed. Each functional has its own relaxations. Against measurements, the static permittivity of stress-free cells in r²SCAN+rVV10 had errors of −31 to +145% (8 values) in HfO2 and its alloys and −11 to +27% (6 values) in ZrO2 and its alloys."], "members": [{"member": "n = 0 (Hf32O64)", "r²SCAN+rVV10": 17.3, "r²SCAN": 17.6, "PBEsol": 18.2, "LDA": 17.5, "HSE06": 17.0}, {"member": "n = 2 (Hf30Si2O64)", "r²SCAN+rVV10": 17.0, "r²SCAN": 17.3, "PBEsol": 17.7, "LDA": 17.0, "HSE06": 16.7}, {"member": "n = 4 (Hf28Si4O64)", "note": "In r²SCAN+rVV10, r²SCAN and HSE06 the monoclinic cell lies 25% of the way from the pure phase to the polar phase, so its permittivity can be far from an undistorted one's.", "r²SCAN+rVV10": 17.9, "r²SCAN": 17.9, "PBEsol": 19.7, "LDA": 18.1, "HSE06": 17.3}], "agreement": {"margin": 0.2, "all methods": {"on_each_member's_sign": {"agree": 3, "disagree": 0}, "on_each_pair's_order": {"agree": 3, "disagree": 0}}, "r²SCAN against r²SCAN+rVV10": {"on_each_member's_sign": {"agree": 3, "disagree": 0}, "on_each_pair's_order": {"agree": 3, "disagree": 0}, "mean_difference": 0.2, "mean_absolute_difference_as_percent_of_the_mean_size": 1.1, "mean_absolute_difference_in_changes_between_members_as_percent_of_their_mean_size": 33.3}, "PBEsol against r²SCAN+rVV10": {"on_each_member's_sign": {"agree": 3, "disagree": 0}, "on_each_pair's_order": {"agree": 3, "disagree": 0}, "mean_difference": 1.13, "mean_absolute_difference_as_percent_of_the_mean_size": 6.5, "mean_absolute_difference_in_changes_between_members_as_percent_of_their_mean_size": 122.2}, "LDA against r²SCAN+rVV10": {"on_each_member's_sign": {"agree": 3, "disagree": 0}, "on_each_pair's_order": {"agree": 3, "disagree": 0}, "mean_difference": 0.133, "mean_absolute_difference_as_percent_of_the_mean_size": 0.8, "mean_absolute_difference_in_changes_between_members_as_percent_of_their_mean_size": 22.2}, "HSE06 against r²SCAN+rVV10": {"on_each_member's_sign": {"agree": 3, "disagree": 0}, "on_each_pair's_order": {"agree": 3, "disagree": 0}, "mean_difference": -0.4, "mean_absolute_difference_as_percent_of_the_mean_size": 2.3, "mean_absolute_difference_in_changes_between_members_as_percent_of_their_mean_size": 33.3}}}]}